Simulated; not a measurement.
{"what": "The passage of one Cd atom through monolayer 1T-SnS₂ with one S vacancy in the upper face.", "series": ["Metals through monolayer 1T-SnS₂ with one S vacancy in the upper face (the metal changes)", "Cd through openings in monolayer 1T-SnS₂ (the opening changes)", "Cd through sheets with one chalcogen vacancy in the upper face (the sheet changes)"], "method": "Plane-wave PAW DFT in our DFT code, with a smooth cutoff about 390 eV, Gaussian smearing of 0.01 eV, a dipole correction and a search for lower electronic states at each minimum and top. Structures, and every value that names no other method, are from r²SCAN+rVV10 on Γ alone, at its own lattice constant. The values of HSE06+rVV10, rev-vdW-DF2, RPBE are single points at those structures, and not their own minima or saddles. HSE06's rVV10 has our DFT code's own fitted damping. RPBE has no dispersion. Each value under energies includes the change that r²SCAN+rVV10 gave on a Γ-centred 3×3 k-mesh. The periodic cell is neutral, with one guest, and the sheet free-standing, with no substrate, metal film or field. Energies are static, with no zero-point or thermal terms, and with collinear spin and no spin–orbit coupling.", "search": "The learned potential PET-MAD-S 1.6 proposed the structures: it dropped the atom on up to ten spots of each face (or of one, where they're alike) and put it at 16 random places in the sheet, all within 2.7 Å of the defect's middle, and relaxed 14 ways through, of which 3 had their minima relaxed in DFT. The minima and tops given here were then relaxed in r²SCAN+rVV10, with every atom free and the cell fixed, the tops by a climbing elastic band. The atom was also dropped into the widest channel in r²SCAN+rVV10 itself. The path is the lowest over all those hops, which may be joined through copies by symmetry. Hops that looked far lower than the highest weren't climbed. No path was tried on which the atom stays behind in place of one of the sheet's, so a lower route may exist. Bands were split at their relaxed dips, which then count as stops.", "lab_check": "The barriers are unchecked, as we found no measured one for a metal's passage through a known opening. Against related measurements, mostly on supported sheets or bulk crystals, r²SCAN+rVV10 missed two of our marks. Taking a top under the free atom's energy plus 0.3 eV as passable, it gave 4 of 5 reported outcomes (3 of them inferred with DFT's help), but not the only one that was blocked, Au at bilayer silica. For K on graphene it gave a binding 46% (0.46 eV) stronger, and a height just over 7% lower, than those on graphite, against marks of 25% and 7%. It met our marks on 6 bond lengths in graphene's holes (1.2% off on average; 4 are EXAFS fits of N-doped carbon powders) and on adatoms' sites and magnetism (5 of 6 right, but not Co's site).", "known_errors": "The search can miss a lower path or minimum. A second one, with other random starts and twice the effort, moved 5 of 58 random cases' barriers by over 0.1 eV: one down by 0.4 eV (53%), and four up by 8 to 14%. Another learned potential led DFT to a barrier over 0.1 eV lower in 2 of 27 (by 4 to 5%), and to such a deeper minimum in 1 of 28 (by 7% of its binding). Cells about twice as large moved 10 barriers by 0.05 eV on average (1.5% of their mean, but 45% of the smallest), and their binding energies by up to 7%, though the cases that depend most on the k-mesh weren't among them. In 4 cases VASP, on the same structures, differed by up to 0.02 eV in the barrier (at most 8%) and up to 0.13 eV in the binding energy (29% of that one).", "definitions": "A minimum counts if the guest has pulled none of the sheet's atoms from its place and lies within 3.5 Å of the defect's axis, or else only where no other was found. A landing is the lowest such one that an atom dropped from that side relaxed into, which can lie within the sheet, or at which the proposed paths stopped at over 2.0 Å from the middle on that side, if the way from there has the same top. A barrier is the path's top over that landing, so it leaves out the energy to get away again afterwards. The binding energy is the free atom's and the empty sheet's, less that of the deepest minimum that counts, which needn't lie on the path. A height is over the sheet's middle plane, as that lies about the atom. The solid metal is hcp Cd. An atom is out of its place if it has lost over half of its bonds or, except at a landing, if the guest has taken its site. Such exchanges weren't searched for, and can lie much deeper. A stop at which one of the sheet's atoms has crossed to the other face is no landing.", "doubts": ["Some of these results are doubtful; see the notes after them."], "empty_sheet": {"cell": "Sn16S31", "unstrained_lattice_constant_A": 3.655, "faces_are_alike": false, "widest_straight_channel_radius_to_the_nuclei_A": 1.97, "cell_moment_muB": {"r²SCAN+rVV10": 0.0, "HSE06+rVV10": 0.0, "rev-vdW-DF2": 0.0, "RPBE": 0.0}, "highest_filled_and_lowest_empty_level_from_the_upper_vacuum_eV": {"r²SCAN+rVV10": [-6.21, -5.1], "HSE06+rVV10": [-6.47, -4.92]}, "about": "This is the lowest form that was found from starts near the plain cut. One whose atoms have hopped to other sites could be lower.", "largest_move_as_the_opening_relaxed_A": 0.54}, "free_atom_moment_muB": {"r²SCAN+rVV10": 0.0, "HSE06+rVV10": 0.0, "rev-vdW-DF2": 0.0, "RPBE": 0.0}, "outcome": "A trap lies on the path, out of which the atom has to climb about 1.9 eV in r²SCAN+rVV10, more than the barrier from above. On the way from below the atom meets a trap, out of which it has to climb about 1.7 eV in r²SCAN+rVV10, more than the barrier from that side.", "energies": {"barrier_from_above_eV": {"r²SCAN+rVV10": 1.08, "HSE06+rVV10": 1.15, "rev-vdW-DF2": 0.85, "RPBE": 0.69}, "barrier_from_below_eV": {"r²SCAN+rVV10": 1.47, "HSE06+rVV10": 1.62, "rev-vdW-DF2": 1.22, "RPBE": 1.1}, "binding_energy_eV": {"r²SCAN+rVV10": 0.93, "HSE06+rVV10": 0.93, "rev-vdW-DF2": 0.63, "RPBE": 0.04}, "top_over_the_free_atom_eV": {"r²SCAN+rVV10": 0.54, "HSE06+rVV10": 0.69, "rev-vdW-DF2": 0.6, "RPBE": 1.07}, "deepest_minimum_over_the_solid_metal_eV": {"r²SCAN+rVV10": 0.4}, "top_over_the_solid_metal_eV": {"r²SCAN+rVV10": 1.87}, "deepest_minimum_over_an_adatom_on_the_perfect_sheet_eV": {"r²SCAN+rVV10": -0.66, "HSE06+rVV10": -0.68, "rev-vdW-DF2": -0.58, "RPBE": -0.65}, "top_over_an_adatom_on_the_perfect_sheet_eV": {"r²SCAN+rVV10": 0.81, "HSE06+rVV10": 0.94, "rev-vdW-DF2": 0.64, "RPBE": 0.45}}, "agreement": {"barrier_from_above": "The 4 functionals span 0.46 eV (43% of r²SCAN+rVV10's value), and agree on the sign.", "binding_energy": "The 4 functionals span 0.89 eV (96% of r²SCAN+rVV10's value), and agree on the sign.", "top_over_the_free_atom": "The 4 functionals span 0.53 eV (98% of r²SCAN+rVV10's value), and agree on the sign."}, "landing_from_above": {"height_A": 1.94, "nearest_neighbours_A": {"Sn": [2.94, 2.94, 3.12]}, "guest_hirshfeld_moment_muB": 0.0, "guest_bader_charge_e": 0.44, "largest_move_of_a_sheet_atom_A": 0.57, "cell_moment_muB": {"r²SCAN+rVV10": 0.0, "HSE06+rVV10": 0.0, "rev-vdW-DF2": 0.0, "RPBE": 0.0}, "highest_filled_and_lowest_empty_level_from_the_upper_vacuum_eV": {"r²SCAN+rVV10": [-5.39, -4.88], "HSE06+rVV10": [-5.52, -4.72]}}, "landing_from_below": {"height_A": -2.51, "nearest_neighbours_A": {"S": [2.38, 2.42, 2.64], "Sn": [2.99]}, "guest_hirshfeld_moment_muB": 0.0, "guest_bader_charge_e": 0.87, "largest_move_of_a_sheet_atom_A": 0.58, "cell_moment_muB": {"r²SCAN+rVV10": 0.0, "HSE06+rVV10": 0.0, "rev-vdW-DF2": 0.0, "RPBE": 0.0}, "highest_filled_and_lowest_empty_level_from_the_upper_vacuum_eV": {"r²SCAN+rVV10": [-5.79, -5.01], "HSE06+rVV10": [-5.99, -4.83]}}, "top_of_the_path": {"height_A": -2.46, "nearest_neighbours_A": {"S": [2.36, 2.4]}, "guest_hirshfeld_moment_muB": 0.0, "guest_bader_charge_e": 0.86, "sheet_bonds_opened": ["S–Sn from 2.57 to 4.06 Å", "S–Sn from 2.54 to 3.45 Å"], "largest_move_of_a_sheet_atom_A": 1.64, "cell_moment_muB": {"r²SCAN+rVV10": 0.0, "HSE06+rVV10": 0.0, "rev-vdW-DF2": 0.0, "RPBE": 0.0}, "highest_filled_and_lowest_empty_level_from_the_upper_vacuum_eV": {"r²SCAN+rVV10": [-5.54, -4.94], "HSE06+rVV10": [-5.59, -4.77]}, "energy_of_bending_the_sheet_alone_eV": 3.49}, "lower_minimum_with_an_atom_of_the_sheet_out_of_its_place": {"under_the_deepest_that_counts_eV": 0.76, "height_A": 0.44, "from_the_axis_A": 1.88, "nearest_neighbours_A": {"S": [2.52, 2.59, 2.67]}, "sheet_bonds_opened": ["S–Sn from 2.54 to 5.09 Å", "S–Sn from 2.57 to 4.87 Å"]}, "path": {"about": "From above to below, in r²SCAN+rVV10, without the finer mesh. Energies count from the landing from above, and the images' include the smearing's entropy.", "steps": [{"minimum_eV": 0.0, "height_A": 1.94, "nearest_neighbours_A": {"Sn": [2.94, 2.94, 3.12]}}, {"hop": "climbed", "top_eV": 0.61, "images_height_A": [1.94, 1.85, 1.49, 1.17, 0.93, 0.44], "images_eV": [0.0, -0.03, 0.62, -0.27, -0.89, -1.1], "images_cell_moment_muB": [0, 0, 0, 0, 0, 0]}, {"minimum_eV": -1.1, "height_A": 0.44, "nearest_neighbours_A": {"S": [2.52, 2.59, 2.67]}}, {"hop": "climbed", "top_eV": 0.81, "images_height_A": [0.44, -0.07, -0.25, -1.79, -2.58, -2.44, -2.46, -2.54, -2.5], "images_eV": [-1.1, -0.54, -0.14, 0.46, 0.3, 0.67, 0.81, -0.14, -0.03], "images_cell_moment_muB": [0, 0, 0, 0, 0, 0, 0, 0, 0]}, {"minimum_eV": -0.03, "height_A": -2.5, "nearest_neighbours_A": {"S": [2.37, 2.37]}}, {"hop": "not climbed, as it looked far lower than the highest"}, {"minimum_eV": -0.33, "height_A": -2.51, "nearest_neighbours_A": {"S": [2.38, 2.42, 2.64], "Sn": [2.99]}}], "crosses_this_far_from_the_axis_A": 1.9, "higher_paths_tops_eV": [0.95, 1.07]}, "structures": {"about": "Cartesian positions in Å, from r²SCAN+rVV10, of the guest and of 24 of the sheet's atoms about its way.", "cell": [[14.62, 0.0, 0.0], [-7.31, 12.662, 0.0], [0.0, 0.0, 17.0]], "empty": ["Sn -1.66 0.96 0.51", "S -1.89 -1.12 -1.50", "Sn -3.61 4.19 0.14", "S -1.78 3.39 1.67", "S -3.45 1.99 -1.14", "Sn -0.08 -2.30 -0.35", "S 1.70 -3.05 1.30", "S 0.00 -4.39 -1.63", "Sn 1.95 1.22 -0.35", "S 3.49 0.05 1.30", "S 1.73 -1.00 -1.58", "Sn -0.02 4.22 0.03", "S 1.86 3.09 1.40", "S 0.03 2.20 -1.50", "S -1.86 5.27 -1.41", "Sn 3.62 -2.09 -0.10", "S 3.81 2.20 -1.63", "S 1.82 5.29 -1.45", "Sn -5.43 1.03 0.14", "S -3.83 -0.15 1.67", "S -5.50 -1.03 -1.41", "Sn -3.67 -2.10 0.03", "S -1.75 -3.16 1.40", "S -3.67 -4.22 -1.45"], "landing_from_above": ["Cd 0.44 0.24 1.84", "Sn -1.87 1.05 0.21", "S -1.90 -1.08 -1.28", "Sn -3.65 4.23 0.03", "S -1.78 3.36 1.55", "S -3.61 2.07 -1.33", "Sn -0.02 -2.15 0.19", "S 2.03 -3.23 1.55", "S -0.02 -4.17 -1.34", "Sn 2.02 1.16 -0.69", "S 3.44 0.08 1.24", "S 1.85 -1.10 -1.64", "Sn -0.02 4.21 -0.07", "S 1.79 2.95 1.24", "S -0.03 2.14 -1.63", "S -1.85 5.28 -1.49", "Sn 3.63 -2.12 -0.07", "S 3.89 2.25 -1.76", "S 1.83 5.28 -1.49", "Sn -5.49 1.04 0.11", "S -3.79 -0.03 1.66", "S -5.46 -1.05 -1.36", "Sn -3.67 -2.12 0.17", "S -1.93 -3.27 1.65", "S -3.64 -4.20 -1.37"], "landing_from_below": ["Cd -1.48 0.74 -2.17", "Sn -1.81 1.04 0.79", "S -2.02 -1.55 -1.83", "Sn -3.66 4.27 0.15", "S -1.76 3.41 1.66", "S -3.54 2.05 -1.16", "Sn -0.06 -2.00 0.14", "S 1.99 -3.16 1.53", "S 0.02 -4.18 -1.33", "Sn 2.05 1.14 -0.62", "S 3.52 0.09 1.23", "S 1.90 -1.02 -1.72", "Sn -0.01 4.25 -0.08", "S 1.75 2.93 1.17", "S 0.29 2.38 -1.98", "S -1.88 5.26 -1.44", "Sn 3.62 -2.10 -0.08", "S 3.92 2.24 -1.73", "S 1.82 5.31 -1.51", "Sn -5.52 1.02 0.15", "S -3.84 -0.14 1.70", "S -5.50 -1.02 -1.39", "Sn -3.69 -2.16 0.00", "S -2.03 -3.25 1.56", "S -3.70 -4.29 -1.44"], "top_of_the_path": ["Cd -1.17 0.73 -2.14", "Sn -1.73 1.05 0.92", "S -2.07 -1.47 -1.83", "Sn -3.63 4.23 0.34", "S -1.82 3.37 1.95", "S -3.36 2.01 -0.98", "Sn -0.09 -2.39 -0.43", "S 1.79 -3.07 1.27", "S -0.07 -4.59 -1.52", "Sn 2.48 0.83 -1.86", "S 3.19 0.23 0.59", "S 1.62 -1.48 -2.07", "Sn 0.05 4.42 0.44", "S 1.76 3.08 1.44", "S 0.58 2.30 -2.23", "S -1.75 5.15 -1.15", "Sn 3.56 -2.12 -0.32", "S 4.17 2.63 -1.81", "S 1.74 5.37 -1.25", "Sn -5.50 1.04 0.20", "S -3.83 -0.12 1.75", "S -5.48 -0.98 -1.38", "Sn -3.73 -2.11 0.07", "S -1.75 -3.05 1.41", "S -3.71 -4.26 -1.32"]}, "notes_on_the_results": {"doubts": ["The finer k-mesh moved r²SCAN+rVV10's barrier from 0.81 to 1.08 eV, so it probably depends on the cell's size too."]}, "run_times": ["relaxation with r²SCAN+rVV10 in our DFT code (3 atoms): 7 s on 8 vCPUs (AMD EPYC).", "starting structures, relaxed by the learned potential PET-MAD-S 1.6 (47 atoms): 28 s on 4 vCPUs (AMD EPYC).", "r²SCAN+rVV10 relaxations in our DFT code, with searches for lower electronic states, 29 runs (47 to 48 atoms): 24 to 190 s each on 16 vCPUs (AMD EPYC, Intel Xeon).", "a search for resting places and paths, by the learned potential PET-MAD-S 1.6 (48 atoms): 544 s on 8 vCPUs (AMD EPYC).", "r²SCAN+rVV10 climbing elastic band in our DFT code, with a search for lower electronic states at its top, 8 runs (48 atoms): 189 to 498 s each on 16 vCPUs (AMD EPYC, Intel Xeon).", "single points in our DFT code, with searches for lower electronic states, by r²SCAN+rVV10, rev-vdW-DF2, RPBE, 5 runs (1 to 48 atoms): 16 to 346 s each on 16 vCPUs (AMD EPYC, AMD EPYC 9755, Intel Xeon).", "HSE06+rVV10 single point in our DFT code, started from r²SCAN+rVV10's, with searches for lower electronic states, 4 runs (1 to 48 atoms): 13 to 32 s each on one H100.", "single points in our DFT code, with searches for lower electronic states, by r²SCAN+rVV10 (47 atoms): 124 s on 16 vCPUs (AMD EPYC 9755).", "HSE06+rVV10 single point in our DFT code, started from r²SCAN+rVV10's, with searches for lower electronic states (47 atoms): 14 s on one H200.", "r²SCAN+rVV10 relaxation of the solid metal in our DFT code (2 atoms): 7 s on 8 vCPUs (AMD EPYC)."]}